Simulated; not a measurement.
{"formula": "In2AlN3", "space_group": "Cmc2_1", "property": "orbital make-up of the electronic states", "method": {"name": "r²SCAN, with Löwdin's projections of the states", "program": "our DFT code", "known_error": "In our tests on 61 crystals, our DFT code and VASP agreed within 0.05 eV on a centre and 1 point on a share nine times in ten, but another choice of orbitals often changes a share by 10 to 60% of itself, and typically moves a centre by 0.1 eV, or by 0.3 for an early metal's d and 0.7 for a metal's p."}, "notes": ["Our DFT code projects the states on free atoms' orbitals, made orthogonal by Löwdin's method, and our own script averages over energy, so counts and shares are approximate.", "A shell's centre is the mean energy of the middle 80% of its filled states, over all its element's atoms, and its marks are the means around their 10% and 90% points. Its count includes its share of the bonds, so a formally empty shell has one too.", "What a shell has below the lowest energy that is counted, as in the 2s bands of N, O and F, is left out, so its count can be short.", "Energies are from the valence-band top, and states are counted down to −12 eV, or −17 for In 5s. A shell may have gaps between its marks, so its centre is a mean and needn't be a level. Weight in a distant band can pull a mark far out, and the centre too.", "The shares of the highest filled and the lowest empty state are means over any states that are degenerate with them. Those within 0.3 eV can differ, since a flatter band nearby can outweigh that state.", "These states are calculated without spin–orbit coupling, which would split In 5p.", "The remaining notes are on the crystal's structure and ground state.", "The gap in r²SCAN is typically 20 to 30% too narrow, by our tests."], "caution": "Some of these results are doubtful; see the notes after them.", "values": {"filled_shells": {"In 5s": {"electrons_per_atom": 0.8, "centre_eV": -5.36, "lower_mark_eV": -13.9, "upper_mark_eV": -2.4}, "In 5p": {"electrons_per_atom": 1.0, "centre_eV": -2.85, "lower_mark_eV": -8.7, "upper_mark_eV": -0.8}, "Al 3p": {"electrons_per_atom": 0.9, "centre_eV": -3.49, "lower_mark_eV": -9.7, "upper_mark_eV": -1.3}, "N 2p": {"electrons_per_atom": 4.3, "centre_eV": -2.16, "lower_mark_eV": -4.8, "upper_mark_eV": -0.5}}, "shares_within_0.3_eV_of_the_valence_band_top_percent": {"N 2p": 91, "In 5p": 4, "Al 3p": 1, "the rest": 4}, "shares_within_0.3_eV_of_the_conduction_band_bottom_percent": {"In 5s": 36, "N 2p": 18, "In 5p": 3, "the rest": 43}, "shares_of_the_highest_filled_state_percent": {"N 2p": 94, "In 5p": 1, "the rest": 5}, "shares_of_the_lowest_empty_state_percent": {"In 5s": 42, "N 2p": 10, "the rest": 49}}, "structure": {"cell": {"a": 10.206, "b": 5.874, "c": 5.442}, "sites": [["In", "8b", 0.1619, 0.1736, 0], ["Al", "4a", 0, 0.341, 0.4976], ["N", "4a", 0, 0.3681, 0.1487], ["N", "8b", 0.1512, 0.1817, 0.601]], "relaxed_in": "r²SCAN", "starting_structure": "a calculated one from the Alexandria database"}, "ground_state": {"method": "r²SCAN", "program": "our DFT code", "energy_above_hull_meV_per_atom": 12, "magnetic_order": "none"}, "notes_on_the_results": {"notes": ["The rest of the states lies in shells that aren't named, such as most elements' outer s, or in no orbital, as between the atoms. At the conduction-band bottom it is so large that the named shells are a poor description."]}, "run_times": {"this_property": ["Our DFT code, r²SCAN single point with density of states (12 atoms, 5×5×5 k-mesh, 1,210-point k-mesh for the density of states): 20 s on 16 vCPUs (AMD EPYC)."]}}